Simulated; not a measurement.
{"material": "amorphous SiO₂/largely crystalline HfO₂ with an oxide layer of 75% Ta and 25% Mg", "family": "dipole layers between amorphous silica and largely crystalline hafnia", "design": {"dopant": "Mg", "codopant": "Ta", "share": 75}, "added_cations_1e14_per_cm2": {"Mg": 1.81, "Ta": 5.44}, "method": "Learned potentials made this structure. NEP89 quenched the two films, and PET-MAD relaxed them, and then, with every mass set to 25 u, melted the middle of the stack at 5000 K, held it at 3200 K for 4.5 ps, cooled it to 1400 K in 9 ps and then to 100 K, and relaxed it. r²SCAN at 500 eV (PAW, Γ point, dipole correction) then relaxed it for up to 12 steps, towards 0.12 eV/Å. Atoms tagged 0 stayed where the potentials put them, and those tagged 2 moved as one body. The undoped stacks' and crystalline oxides' values were calculated beforehand in the DFT code, with the same PAW files. A threshold shift is the vacuum step of a blank, which is the same stack with a layer of HfO₂, less this stack's.", "check_against_measurements": "This method missed its check: for six elements, differences between mean shifts were 0.32 V off, where 0.25 was allowed and predicting no change gives 0.44. That supports a large change's direction, and not its size. The other quantities are unchecked.", "limits": "There is no silicon channel, gate metal or fixed charge, and the layer was put at the interface by hand. The potentials have no explicit long-range electrostatics. PET-MAD's energies favour large dipoles more than r²SCAN's do, so it probably exaggerates differences between layers. The slab's free faces can set its gap. The melt's height is fixed by an assumed volume for each oxide, which the added thickness mostly repeats.", "note": "This is one small glass. Its step scatters from glass to glass by 0.6 to 1.2 V, depending on the layer, so only the mean of many is a prediction. A state's shares are as the DFT code divides it among the atoms, and another division would give other shares.", "zero_of_the_shifts": "The blank only adds HfO₂ to HfO₂, which should shift nothing, yet its vacuum step lies 0.26 ± 0.05 V from that of the stack with no layer, for an unknown cause. So the zero of these shifts is unsure by about that much, and those from the blank were mostly more negative than the measured ones. This layer's mean shift is negative from the blank and positive from the stack with no layer, so the calculation doesn't show which way it moves a threshold.", "threshold_shift_of_all_cells_V": {"mean": -0.148, "standard_error": 0.067, "cells": 127, "mean_from_the_stack_with_no_layer": 0.116}, "r2SCAN": {"vacuum_step_hafnia_less_silica_eV": -0.259, "slab_gap_eV": 3.282, "highest_filled_state_shares": {"O": 0.95, "Si": 0.0, "Hf": 0.05, "Ta": 0.0, "Mg": 0.0}, "lowest_empty_state_shares": {"O": 0.37, "Si": 0.03, "Hf": 0.04, "Ta": 0.55, "Mg": 0.0}, "threshold_shift_V": -0.625, "largest_force_left_eV_per_angstrom": 0.116, "dopants": {"Mg": {"effective_coordination_number": 4.08, "oxygen_bond_angstrom": 1.973, "share_of_its_oxygens_on_Si": 0.43, "share_of_its_oxygens_on_Hf": 0.86}, "Ta": {"effective_coordination_number": 4.89, "oxygen_bond_angstrom": 1.935, "share_of_its_oxygens_on_Si": 0.16, "share_of_its_oxygens_on_Hf": 0.68}}, "Si_O_Si_bridges": 44, "oxygens_on_one_Si": 8, "O_O_bonds": 0}, "structure_from_the_learned_potentials": {"cell_angstrom": [10.5, 10.5, 29.0], "elements": "O Si O O O O Si O O O Si O O Si O O Si Si Si O O Si O O O Si Si O Si O O O Si O O Si Si O O Si O Si O Si O O O O Si Si O O Si O O Si O O Si O O O O O O O Si O O O Si O O O Hf O O O O O Hf O O Hf O O Hf O O O Hf O O O Hf O O O Hf O Hf O O O O O O O O O O O Hf O O Hf Hf Hf O O Hf O O Hf Hf Hf Hf Hf Hf Hf O O O Hf Hf Hf O O O O O O Hf O Ta O O O O Ta Mg O O Ta O O O O O O O Ta O O Mg Ta O Ta O", "tags": "0100100010110011011101001011001101001001100010000001001000010111011011111122122211121122122121122121112221121222221121222221212221111111211112121111111111111111111111111", "positions_angstrom": [[7.891, 5.193, 6.204], [9.254, 1.826, 10.392], [6.822, 0.282, 7.934], [1.609, 0.13, 7.885], [2.173, 1.167, 9.984], [0.536, 1.276, 5.763], [8.693, 3.921, 6.869], [8.406, 7.182, 7.906], [4.056, 0.874, 11.859], [0.491, 7.145, 7.798], [8.858, 4.854, 9.934], [7.796, 1.74, 9.752], [2.058, 3.404, 5.255], [9.74, 7.282, 8.844], [9.977, 6.039, 9.892], [6.689, 8.492, 9.85], [4.563, 2.6, 8.143], [2.46, 8.239, 11.338], [5.266, 5.691, 12.835], [7.534, 5.711, 10.311], [5.439, 8.671, 7.638], [10.112, 9.376, 11.083], [3.94, 5.146, 5.116], [1.858, 6.798, 5.525], [2.804, 5.387, 9.747], [4.308, 0.776, 5.814], [6.393, 6.918, 10.325], [1.227, 9.262, 11.084], [6.03, 9.64, 8.788], [7.02, 7.79, 5.732], [2.868, 1.839, 14.124], [1.454, 4.136, 11.689], [7.302, 1.797, 8.2], [9.652, 8.691, 9.667], [4.41, 7.724, 5.37], [0.564, 7.515, 6.202], [9.64, 7.305, 13.452], [9.622, 7.086, 5.574], [4.414, 2.258, 5.066], [2.542, 5.297, 11.342], [9.609, 0.47, 11.261], [1.221, 1.483, 8.687], [6.127, 2.892, 8.241], [3.434, 6.524, 5.852], [3.177, 8.845, 12.692], [3.928, 3.719, 7.188], [5.436, 10.142, 5.457], [4.317, 1.161, 7.406], [8.194, 6.815, 6.325], [3.628, 3.622, 5.6], [8.135, 2.38, 6.916], [1.935, 6.755, 11.827], [0.884, 2.815, 6.184], [3.536, 6.479, 7.462], [10.215, 1.714, 9.122], [1.424, 10.497, 6.263], [8.848, 4.271, 8.429], [2.868, 0.084, 5.526], [5.616, 8.594, 6.021], [9.307, 3.486, 10.927], [0.703, 9.109, 5.944], [5.876, 6.866, 11.878], [3.924, 5.096, 12.141], [4.834, 10.411, 9.628], [10.112, 3.799, 6.095], [4.164, 2.511, 9.689], [3.685, 6.577, 9.061], [1.507, 2.741, 7.7], [5.25, 6.328, 9.355], [9.57, 8.471, 12.309], [3.804, 1.039, 10.302], [3.254, 7.94, 9.93], [9.581, 5.761, 12.789], [3.151, 0.846, 20.247], [10.081, 0.721, 22.405], [8.334, 10.104, 22.118], [10.287, 8.61, 19.45], [6.582, 9.782, 23.93], [8.332, 7.381, 21.926], [8.329, 2.131, 21.919], [1.176, 5.925, 16.001], [8.859, 1.368, 17.905], [6.69, 6.35, 20.29], [4.83, 8.635, 23.507], [2.452, 8.645, 18.46], [6.643, 5.667, 16.424], [1.33, 8.637, 23.511], [1.33, 4.858, 22.12], [4.643, 3.364, 15.66], [4.83, 10.106, 22.115], [8.33, 3.382, 23.504], [5.102, 3.744, 18.884], [8.331, 4.856, 22.118], [0.282, 9.362, 16.836], [8.382, 7.681, 19.951], [3.082, 2.09, 23.874], [3.085, 7.341, 23.883], [8.004, 9.508, 19.374], [6.581, 5.97, 22.409], [0.933, 0.52, 18.419], [2.607, 2.508, 15.923], [2.881, 6.048, 20.242], [4.828, 4.857, 22.119], [6.577, 7.342, 23.878], [6.58, 2.09, 23.872], [3.147, 1.117, 17.258], [7.553, 3.279, 15.477], [4.827, 7.382, 21.923], [10.358, 3.364, 19.511], [4.828, 2.131, 21.918], [10.077, 2.089, 23.877], [1.33, 10.106, 22.118], [3.08, 0.721, 22.403], [1.327, 7.384, 21.928], [8.094, 0.781, 15.508], [8.411, 2.224, 19.759], [8.332, 8.634, 23.509], [9.696, 5.006, 18.396], [3.079, 9.783, 23.931], [1.327, 2.134, 21.921], [4.829, 3.382, 23.504], [10.082, 9.781, 23.934], [10.078, 7.339, 23.887], [1.396, 7.362, 19.737], [10.08, 5.972, 22.412], [1.304, 1.91, 19.838], [1.329, 3.384, 23.507], [6.582, 0.719, 22.403], [3.079, 5.972, 22.411], [8.006, 7.345, 16.294], [10.026, 6.227, 20.214], [9.806, 6.376, 16.592], [9.912, 0.858, 20.285], [6.34, 5.35, 18.621], [4.724, 1.759, 19.276], [3.165, 4.919, 18.578], [6.58, 4.53, 23.932], [1.238, 5.946, 18.238], [2.724, 7.076, 15.833], [7.919, 4.021, 18.941], [9.656, 2.791, 13.86], [10.08, 4.529, 23.934], [3.797, 0.209, 13.696], [3.078, 4.53, 23.934], [9.568, 10.072, 18.307], [4.601, 6.155, 17.937], [6.55, 1.449, 20.128], [8.312, 9.245, 16.944], [6.1, 8.428, 16.232], [2.039, 9.936, 17.165], [2.242, 8.132, 14.298], [2.69, 9.764, 15.304], [0.654, 1.762, 15.9], [9.319, 2.268, 15.779], [1.12, 4.617, 14.403], [8.108, 6.57, 18.286], [9.768, 3.81, 16.794], [0.505, 7.331, 14.315], [5.027, 6.123, 14.382], [2.755, 3.09, 19.209], [5.742, 0.699, 17.671], [0.057, 4.183, 13.003], [5.456, 0.178, 14.775], [2.348, 4.348, 16.732], [4.682, 7.01, 16.138], [6.098, 4.302, 15.095], [8.328, 7.426, 14.359], [6.58, 10.335, 16.262], [6.266, 4.425, 13.162]]}, "structure_after_r2SCAN": {"cell_angstrom": [10.5, 10.5, 29.0], "elements": "O Si O O O O Si O O O Si O O Si O O Si Si Si O O Si O O O Si Si O Si O O O Si O O Si Si O O Si O Si O Si O O O O Si Si O O Si O O Si O O Si O O O O O O O Si O O O Si O O O Hf O O O O O Hf O O Hf O O Hf O O O Hf O O O Hf O O O Hf O Hf O O O O O O O O O O O Hf O O Hf Hf Hf O O Hf O O Hf Hf Hf Hf Hf Hf Hf O O O Hf Hf Hf O O O O O O Hf O Ta O O O O Ta Mg O O Ta O O O O O O O Ta O O Mg Ta O Ta O", "tags": "0100100010110011011101001011001101001001100010000001001000010111011011111122122211121122122121122121112221121222221121222221212221111111211112121111111111111111111111111", "positions_angstrom": [[7.891, 5.193, 6.204], [9.24, 1.849, 10.388], [6.822, 0.282, 7.934], [1.609, 0.13, 7.885], [2.173, 1.172, 9.977], [0.536, 1.276, 5.763], [8.693, 3.921, 6.869], [8.406, 7.182, 7.906], [4.049, 0.905, 11.829], [0.491, 7.145, 7.798], [8.824, 4.872, 9.924], [7.789, 1.749, 9.744], [2.058, 3.404, 5.255], [9.74, 7.282, 8.844], [9.952, 6.049, 9.892], [6.696, 8.505, 9.837], [4.563, 2.6, 8.143], [2.392, 8.268, 11.321], [5.181, 5.758, 12.786], [7.497, 5.726, 10.283], [5.439, 8.671, 7.638], [10.041, 9.396, 11.035], [3.94, 5.146, 5.116], [1.858, 6.798, 5.525], [2.758, 5.408, 9.707], [4.308, 0.776, 5.814], [6.366, 6.941, 10.309], [1.149, 9.286, 11.079], [6.03, 9.64, 8.788], [7.02, 7.79, 5.732], [2.83, 2.023, 14.058], [1.387, 4.16, 11.614], [7.302, 1.797, 8.2], [9.639, 8.723, 9.598], [4.41, 7.724, 5.37], [0.564, 7.515, 6.202], [9.459, 7.339, 13.354], [9.622, 7.086, 5.574], [4.414, 2.258, 5.066], [2.458, 5.335, 11.296], [9.568, 0.487, 11.242], [1.221, 1.483, 8.687], [6.127, 2.892, 8.241], [3.434, 6.524, 5.852], [3.083, 8.9, 12.666], [3.928, 3.719, 7.188], [5.436, 10.142, 5.457], [4.317, 1.161, 7.406], [8.194, 6.815, 6.325], [3.628, 3.622, 5.6], [8.135, 2.38, 6.916], [1.83, 6.787, 11.759], [0.884, 2.815, 6.184], [3.536, 6.479, 7.462], [10.218, 1.732, 9.129], [1.424, 10.497, 6.263], [8.848, 4.271, 8.429], [2.868, 0.084, 5.526], [5.616, 8.594, 6.021], [9.259, 3.509, 10.905], [0.703, 9.109, 5.944], [5.829, 6.922, 11.846], [3.839, 5.169, 12.097], [4.834, 10.419, 9.615], [10.112, 3.799, 6.095], [4.152, 2.527, 9.681], [3.649, 6.602, 9.059], [1.507, 2.741, 7.7], [5.216, 6.361, 9.347], [9.401, 8.481, 12.192], [3.802, 1.049, 10.28], [3.2, 7.967, 9.912], [9.444, 5.794, 12.716], [2.954, 1.13, 20.125], [9.872, 1.032, 22.269], [8.125, 10.416, 21.982], [10.107, 8.872, 19.328], [6.373, 10.094, 23.794], [8.124, 7.692, 21.79], [8.12, 2.443, 21.783], [1.012, 6.077, 15.894], [8.757, 1.622, 17.753], [6.5, 6.624, 20.157], [4.622, 8.946, 23.371], [2.276, 8.853, 18.337], [6.512, 5.834, 16.35], [1.121, 8.948, 23.375], [1.121, 5.17, 21.985], [4.625, 3.47, 15.669], [4.622, 10.417, 21.98], [8.121, 3.694, 23.369], [4.897, 4.0, 18.801], [8.123, 5.167, 21.982], [0.136, 9.61, 16.707], [8.184, 7.952, 19.812], [2.873, 2.401, 23.738], [2.877, 7.652, 23.747], [7.827, 9.778, 19.205], [6.372, 6.281, 22.274], [0.786, 0.74, 18.329], [2.56, 2.72, 15.85], [2.69, 6.311, 20.113], [4.62, 5.169, 21.983], [6.369, 7.653, 23.742], [6.371, 2.402, 23.736], [3.077, 1.322, 17.204], [7.56, 3.506, 15.385], [4.618, 7.694, 21.787], [10.145, 3.622, 19.422], [4.62, 2.443, 21.782], [9.868, 2.4, 23.741], [1.121, 10.418, 21.982], [2.872, 1.032, 22.268], [1.119, 7.696, 21.792], [8.004, 0.987, 15.398], [8.199, 2.46, 19.626], [8.123, 8.946, 23.373], [9.508, 5.232, 18.282], [2.871, 10.094, 23.795], [1.118, 2.445, 21.785], [4.62, 3.694, 23.368], [9.874, 10.092, 23.798], [9.869, 7.65, 23.751], [1.198, 7.58, 19.606], [9.871, 6.284, 22.276], [1.1, 2.173, 19.718], [1.12, 3.696, 23.371], [6.374, 1.03, 22.267], [2.871, 6.284, 22.275], [7.835, 7.522, 16.176], [9.831, 6.501, 20.072], [9.635, 6.562, 16.478], [9.714, 1.122, 20.148], [6.159, 5.586, 18.517], [4.499, 1.997, 19.099], [3.004, 5.166, 18.467], [6.371, 4.842, 23.796], [1.067, 6.142, 18.112], [2.544, 7.253, 15.719], [7.725, 4.236, 18.759], [9.628, 2.833, 13.768], [9.871, 4.841, 23.798], [3.691, 0.348, 13.668], [2.87, 4.842, 23.798], [9.42, 10.3, 18.166], [4.44, 6.397, 17.814], [6.341, 1.71, 19.98], [8.191, 9.428, 16.794], [5.957, 8.613, 16.121], [1.889, 10.177, 17.085], [2.01, 8.345, 14.249], [2.532, 9.962, 15.218], [0.618, 1.942, 15.852], [9.261, 2.433, 15.736], [1.03, 4.751, 14.303], [7.93, 6.815, 18.17], [9.754, 4.02, 16.69], [0.322, 7.446, 14.207], [4.932, 6.218, 14.319], [2.538, 3.312, 18.995], [5.658, 0.911, 17.525], [-0.02, 4.243, 12.924], [5.372, 0.365, 14.657], [2.295, 4.579, 16.588], [4.507, 7.21, 16.012], [6.034, 4.442, 15.045], [8.127, 7.468, 14.228], [6.486, 10.522, 16.151], [6.164, 4.489, 13.106]]}, "run_times": ["melt and quench of 2 cells with the learned potential PET-MAD, 64 runs (169 atoms): 2,224 to 4,476 s each on 4 vCPUs (AMD EPYC, Intel Xeon).", "r²SCAN relaxation, 128 runs (169 atoms): 119 to 1,225 s each on 16 vCPUs (AMD EPYC, Intel Xeon).", "HSE06 single point, 4 runs (169 atoms): 440 to 830 s each on 16 vCPUs (AMD EPYC, Intel Xeon)."]}